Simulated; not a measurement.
{"formula": "WO2", "space_group": "Pnma", "property": "refractive index and optical absorption", "method": {"name": "r²SCAN+U by independent particles, moved to HSE06's gap, without excitons, local fields, phonons or spin–orbit coupling", "program": "dft", "known_error": "In our tests on 54 crystals with direct gaps over 1.2 eV, it missed the refractive index measured below the gap by 3% on average, while Abbe numbers were about a quarter too high, and absorption near the edge was often only half the measured."}, "notes": ["If p, d or f levels of W form a band edge, spin–orbit coupling mixes them, which can brighten a weak or forbidden transition, though not one that parity forbids, and can shrink the spread between polarisations.", "The onsets share the error of HSE06's gap. In our tests on 150 semiconductors to which it gave 1 to 4 eV, HSE06 missed the measured gap by 0.3 eV on average, and was up to about 1 eV too narrow in ionic ones.", "The remaining notes are on the crystal's structure and ground state.", "A real form can lie above another if it is made at high pressure or temperature. DFT can also misrank two forms, as r²SCAN puts rutile above anatase, and hcp Co above bcc.", "A U works against bonds between atoms of Mo or W, and favours moments in their place. There are such bonds in this crystal, whose energy above the hull may therefore be much too high, unless the competing phases have them too.", "In our tests on oxides, the gap in r²SCAN with a U missed measured ones by 0.5 eV on average, and was about as often too wide as too narrow."], "caution": "The crystal's structure or ground state is in some doubt; see the notes after the results.", "values": {"refractive_index_at_long_wavelengths": 3.02, "electronic_permittivity": 9.1, "refractive_index_at_589_nm": 3.73, "refractive_index_at_589_nm_by_polarisation": {"along a": 4.17, "along b": 4.03, "along c": 2.85}, "birefringence_at_long_wavelengths": 0.777, "birefringence_at_589_nm": 1.328, "abbe_number": null, "onset_of_direct_absorption_at_1_per_μm_eV": 1.89, "onset_above_band_gap_eV": 0.33, "onset_of_direct_absorption_at_10_per_μm_eV": 2.23, "direct_absorption_at_589_nm_per_μm": 5.0, "efficiency_of_an_ideal_solar_cell_0.5_μm_thick_by_direct_absorption_percent": 20.8}, "structure": {"cell": {"a": 9.709, "b": 8.457, "c": 4.787}, "sites": [["W", "4c", 0.1349, 0.25, 0.0212], ["W", "8d", 0.134, 0.6012, 0.5069], ["O", "4c", 0.2943, 0.25, 0.3053], ["O", "4c", 0.4592, 0.25, 0.7458], ["O", "8d", 0.0441, 0.0865, 0.279], ["O", "8d", 0.1991, 0.0722, 0.777]], "relaxed_in": "r²SCAN+U (U = 3 eV on W)", "starting_structure": "a calculated one from the Open Quantum Materials Database"}, "ground_state": {"method": "r²SCAN+U", "program": "dft", "energy_above_hull_meV_per_atom": 70, "magnetic_order": "none"}, "notes_on_the_results": {"notes": ["Every transition is moved up by 0.13 eV, which makes the least direct gap 1.63 eV, as in HSE06. The band gap in HSE06 is 1.56 eV, and without phonons nothing is absorbed between the two.", "The transition across r²SCAN+U's least direct gap, at Γ, is weak: its Kane energy 2|p|²/m is 0.03 eV, as a mean over polarisations (0.00 along a, 0.09 along b and 0.00 along c). The first transition at that point whose mean Kane energy is 1 eV or more lies 0.86 eV higher.", "Some polarisation reaches 1 per μm at 1.85 eV, and at 2.14 eV all of them do, a spread of 0.28 eV. By axis, it is first reached at 1.85 eV along a, 1.90 eV along b and 2.14 eV along c.", "Up to 9 eV, the mean ε₂, smoothed by 0.1 eV, has peaks of 9.3 at 4.3 eV and 6.6 at 5.6 eV.", "Light of 589 nm lies above the direct gap, so the index there is the real part of a complex one, which we haven't tested and which can change fast with the wavelength. The mean index doesn't rise from 656 nm to 486, where it is 3.55 and 3.54, so it has no Abbe number.", "Sunlight (AM1.5G) offers 26.8 mA/cm² above the band gap of 1.56 eV, of which a film 500 nm thick on a mirror, with no reflection at its front, absorbs 18.1 by direct transitions. With only the radiative loss of a perfect absorber with that gap, a film's efficiency would be 20.8%.", "The remaining notes are on the crystal's structure and ground state.", "The crystal lies 70 meV per atom above another structure of this formula, one from the Materials Project in space group P4_2/mnm.", "One compound that might be among its lowest competing phases, W₈O₂₁ (from the Materials Project, space group Pbam, with 116 atoms in its primitive cell), went uncalculated, so the energy above the hull may be too low.", "The lowest calculated mixture of competing phases rests on the fitted energy of W, with which that metal's compounds are usually off by 0.1 eV for each of its atoms, and seldom by over 0.3. Alloys and other metal-rich compounds of W are left out in r²SCAN+U, and one of them might lower the mixture."]}, "run_times": {"this_property": ["HSE06 single point with band energies (36 atoms, 54 k-points, bands at 6 k-points): 94 s on 32 vCPUs (Intel Xeon).", "r²SCAN+U single point with independent-particle optics (36 atoms, 108 k-points, 308 bands, k·p interpolation between the k-points): 58 s on 16 vCPUs (Intel Xeon).", "r²SCAN+U single point with independent-particle optics (36 atoms, 108 k-points, 1 k-point for the optics, 104 empty bands): 38 s on 16 vCPUs (Intel Xeon).", "Together these used 76 vCPU-minutes."]}}